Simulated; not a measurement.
{"formula": "K2PtCl6", "space_group": "Fm-3m", "property": "point defect", "of": {"defect": "interstitial H"}, "method": {"name": "DD-RSH-CAM supercell at one k-point, with the atoms held where r²SCAN+rVV10 left them after a search in PBEsol, and corrected for its size", "program": "VASP 6.6.1, with our DFT code for the band gap and the permittivities, and pydefect 0.10.1 for the correction", "known_error": "Hydrogen's levels were 0.13 eV from measured ones on average in eight semiconductors, though in wide gaps it came out deep where a shallow state is also seen."}, "notes": ["Charges from +1 to −1 were calculated, in a supercell of 54 atoms whose images lie 11.8 Å apart. There, at one mean-value k-point, away from Γ, VASP relaxed eleven defect structures with PBEsol, and then, with r²SCAN+rVV10, the best at each charge that the defect held. A relaxation stops, often at its first step in the second functional, once it is predicted to gain under 4 meV more in the first or 8 meV in the second, and that gain is counted. One that runs out of steps may have up to 50 meV left. The size correction (after Kumagai and Oba) uses a static permittivity of 6.7.", "Only its likeliest places were calculated, so a lower one may have been missed. Only the nearest neighbours are listed, so longer bonds may be left out.", "The remaining notes are on the crystal's structure and ground state.", "In our tests on compounds of Rh, Ir, Pd, Pt or Au with oxygen or a halogen, the gap in r²SCAN+rVV10 was typically 30 to 50% narrower than HSE06's, which may itself be too wide.", "With spin–orbit coupling a gap in r²SCAN+rVV10 is usually too narrow, so it needn't be nearer the real one than the gap without."], "values": {"host_band_gap_eV": 4.72, "stable_charges": [1, 0, -1], "transition_levels": [{"charges": "+1/0", "above_valence_band_eV": 2.78, "below_conduction_band_eV": 1.94}, {"charges": "0/-1", "above_valence_band_eV": 3.82, "below_conduction_band_eV": 0.9}]}, "structure": {"cell": {"a": 9.661}, "sites": [["K", "8c", 0.25, 0.25, 0.25], ["Pt", "4a", 0, 0, 0], ["Cl", "24e", 0.2407, 0, 0]], "relaxed_in": "r²SCAN+rVV10", "starting_structure": "a measured one from the Crystallography Open Database"}, "ground_state": {"method": "r²SCAN+rVV10", "program": "our DFT code", "energy_above_hull_meV_per_atom": 0, "magnetic_order": "none"}, "notes_on_the_results": {"notes": ["VASP then ran DD-RSH-CAM on three of the defect's structures and on the perfect cell, with the atoms held. Those are the states that were stable in r²SCAN or might become so, and the hybrid hasn't tested any other charge. The valence-band top is the perfect cell's highest level, moved by r²SCAN's step from its k-point to the true top, and the gap of 4.7 eV is DD-RSH-CAM's by our DFT code. These values leave out spin–orbit coupling, which narrows the ground state's gap by 0.13 eV. DD-RSH-CAM's share of exact exchange falls from 100% at short range to 30% at long range, which is the inverse of the crystal's electronic permittivity, and is half way between at 0.4 Å. Where a band edge is made of d levels whose shell isn't full, DD-RSH-CAM's gap can be far too wide: by 1 to 3 eV in the monoxides from MnO to NiO (Liu et al., 2020, J. Phys.: Condens. Matter 32, 015502). In our tests it is 0.7 eV too wide in TiO₂, whose shell is empty, and in LiCoO₂, whose cobalt has no moment, it is 6.5 eV where HSE06 gives 4.2.", "As the Fermi level rises through the gap, the defect's charge goes from +1 to 0, then −1. (+1/0) lies 2.78 eV above the valence-band top and 1.94 eV below the conduction-band bottom. (0/−1) lies 3.82 eV above the valence-band top and 0.90 eV below the conduction-band bottom.", "Counting from the valence-band top, the study from r²SCAN+rVV10's energies, in HSE06's gap of 3.1 eV, has (+1/0) at 1.99 eV; (0/−1) at 2.41 eV. That puts (+1/0) 1.08 eV and (0/−1) 0.66 eV below HSE06's conduction-band bottom.", "At a charge of +1, it has 2 Cl at 1.48 to 1.69 Å. At a charge of 0, with one unpaired electron and 67% of the atoms' spin on one Pt, it has 1 Cl at 1.36 Å. At a charge of −1, it has 1 Pt at 1.59 Å and 1 Cl at 1.61 Å, and one Cl atom has moved 0.8 Å away from it.", "The remaining notes are on the crystal's structure and ground state.", "An estimate puts this formula's other structure higher. It rests on a stored DFT result in our DFT code's r²SCAN, shifted by a fit to the scale of our DFT code's r²SCAN+rVV10. Only the shift depends on a structure that a learned potential relaxed."]}, "run_times": {"this_property": ["Our DFT code, r²SCAN DFPT permittivity and Born charges with their ground state (9 atoms, 4×4×4 k-mesh, further k-points of its own for the field's response): 17 s on 4 vCPUs (AMD EPYC).", "Our DFT code, RPA@r²SCAN dielectric matrix at one q-point with its ground state (9 atoms, 4 k-points, 941 empty bands, 150 eV screening cutoff): 30 s on 16 vCPUs (Intel Xeon).", "Our DFT code, DD-RSH-CAM single point (9 atoms, 4×4×4 k-mesh): 22 s on 16 vCPUs (Intel Xeon).", "Our DFT code, r²SCAN single point, 2 runs (9 atoms): 4 s (4×4×4 k-mesh) and 6 s (6×6×6 k-mesh) on 4 vCPUs (AMD EPYC).", "Our DFT code, r²SCAN single point with band energies, 2 runs (9 atoms, 4×4×4 k-mesh): 5 s (bands at 20 k-points) and 6 s (bands at 3 k-points) on 4 vCPUs (AMD EPYC).", "Our DFT code, HSE06 single point (9 atoms, 4×4×4 k-mesh): 14 s on 16 vCPUs (Intel Xeon).", "Our DFT code, r²SCAN single point with band energies (9 atoms, 5×5×5 k-mesh, bands at 4 k-points): 5 s on 4 vCPUs (Intel Xeon).", "Our DFT code, r²SCAN DFPT Γ-point phonons, permittivity and Born charges with their ground state (9 atoms, 4×4×4 k-mesh, further k-points of its own for the field's response): 19 s on 16 vCPUs (Intel Xeon).", "pydefect, finite-size charge corrections, 13 runs: 2 to 3 s each on 4 vCPUs, summing to 29 s.", "Its runs, timed or not, include those on the perfect crystal, and the semilocal search for the defect's structures."]}}